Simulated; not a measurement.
{"formula": "SmYO2S", "space_group": "P3m1", "property": "refractive index and optical absorption", "method": {"name": "r²SCAN by independent particles, moved to HSE06's gap, without excitons, local fields, phonons or spin–orbit coupling", "program": "our DFT code", "known_error": "We have no test with 4f electrons held in the core, and in our tests on 54 other crystals with direct gaps over 1.2 eV, it missed the refractive index measured below the gap by 3% on average."}, "notes": ["The 4f electrons of Sm are held in the core, so every transition from or to them is missing, and the real crystal can absorb light below these onsets.", "The remaining notes are on the crystal's structure and ground state.", "Sm is calculated as trivalent, with its 4f electrons held in the core, so their moment and levels are left out. Its PAW file is pslibrary's, regenerated with an added f projector that was set by agreement with VASP.", "Sm's empty 4f level may really lie below the conduction band, and narrow the gap.", "The gap in r²SCAN is usually too narrow, unless a real 4f level lies inside it."], "structure": {"cell": {"a": 3.848, "c": 6.667}, "sites": [["Sm", "1a", 0, 0, 0], ["Y", "1b", "1/3", "2/3", 0.4354], ["O", "1a", 0, 0, 0.3519], ["O", "1b", "1/3", "2/3", 0.0942], ["S", "1c", "2/3", "1/3", 0.7133]], "relaxed_in": "r²SCAN", "starting_structure": "a calculated one from the Open Quantum Materials Database"}, "values": {"refractive_index_at_long_wavelengths": 2.16, "electronic_permittivity": 4.68, "refractive_index_at_589_nm": 2.22, "birefringence_at_long_wavelengths": 0.002, "birefringence_at_589_nm": 0.001, "abbe_number": 29, "onset_of_direct_absorption_at_1_per_μm_eV": 4.77, "onset_above_band_gap_eV": 0.71, "onset_of_direct_absorption_at_10_per_μm_eV": 5.36, "direct_absorption_at_589_nm_per_μm": 0, "efficiency_of_an_ideal_solar_cell_0.5_μm_thick_by_direct_absorption_percent": 0.0}, "ground_state": {"method": "r²SCAN", "program": "our DFT code", "energy_above_hull_meV_per_atom": 6, "magnetic_order_without_4f_moments": "none"}, "notes_on_the_results": {"notes": ["Every transition is moved up by 0.63 eV, which makes the least direct gap 4.42 eV, as in HSE06. The band gap in HSE06 is 4.06 eV, and without phonons nothing is absorbed between the two.", "The transition across r²SCAN's least direct gap, at Γ, is forbidden or nearly so: its Kane energy 2|p|²/m is under 0.01 eV. The first transition at that point whose mean Kane energy is 1 eV or more lies 1.07 eV higher.", "Direct absorption that is under 1 per μm, but can still matter in a thick piece, begins at the least direct gap of 4.42 eV.", "Some polarisation reaches 1 per μm at 4.70 eV, and at 4.82 eV all of them do, a spread of 0.12 eV. By axis, it is first reached at 4.82 eV across c and 4.70 eV along c.", "Up to 11 eV, the mean ε₂, smoothed by 0.1 eV, has a peak of 11 at 8.2 eV.", "The onsets share the error of HSE06's gap. In our tests on crystals other than halides to which it gave 4 to 6 eV, HSE06 missed 14 measured band gaps by 0.4 eV on average, nearly always too narrow, and 28 edges of absorption by as much, either way."]}, "run_times": {"this_property": ["Our DFT code, HSE06 single point with band energies (5 atoms, 75 k-points, bands at 3 k-points): 19 s on 16 vCPUs (Intel Xeon).", "Our DFT code, r²SCAN single point with independent-particle optics (5 atoms, 243 k-points, 48 bands, k·p interpolation between the k-points): 25 s on 4 vCPUs (Intel Xeon).", "Our DFT code, r²SCAN single point with independent-particle optics (5 atoms, 243 k-points, 1 k-point for the optics, 21 empty bands): 12 s on 4 vCPUs (Intel Xeon).", "Together these used 7.5 vCPU-minutes."]}}